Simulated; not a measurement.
{"series": "Guests in Ni, on the host's site", "what_changes": "the guest", "about": "These values are gathered from the members' own records, and the series may have further members that aren't given here. A pair of members is compared in the methods that have both. The methods disagree on it if two put it in opposite orders, each by more than any stated margin, and it's otherwise too close to tell if one is within that margin. Signs are counted likewise. A percentage is null where the mean size is within the margin. Agreement between methods doesn't show that they're right.", "quantities": [{"quantity": "the solution energy from the guest's element, with the replaced atom going to its own pure element, in eV", "methods_and_checks": ["The other methods are single points. These solution energies haven't been checked against measurements."], "members": [{"member": "Li"}, {"member": "Be"}, {"member": "Na"}, {"member": "Al"}, {"member": "Si"}, {"member": "K"}, {"member": "Ca"}, {"member": "Sc"}, {"member": "Ti"}, {"member": "Fe"}, {"member": "Co"}, {"member": "Cu"}, {"member": "Y"}, {"member": "Mo"}, {"member": "Ru"}, {"member": "Rh"}, {"member": "Ag"}, {"member": "Cd"}, {"member": "Sb"}, {"member": "La"}, {"member": "Hf"}, {"member": "W"}, {"member": "Os"}, {"member": "Ir"}, {"member": "Bi"}]}, {"quantity": "the migration barrier of the guest and a vacancy as a pair, along the easiest direction, in eV", "methods_and_checks": ["The other methods are single points. In metals, solutes' activation energies by vacancies were on average 6% off the measured ones, and their differences 74%. That misses our mark for the differences."], "members": [{"member": "Li"}, {"member": "Be"}, {"member": "Na"}, {"member": "Al"}, {"member": "Si"}, {"member": "K"}, {"member": "Ca"}, {"member": "Sc"}, {"member": "Ti"}, {"member": "Fe"}, {"member": "Co"}, {"member": "Ni (the host's own)"}, {"member": "Cu"}, {"member": "Y"}, {"member": "Mo"}, {"member": "Ru"}, {"member": "Rh"}, {"member": "Ag"}, {"member": "Cd"}, {"member": "Sb"}, {"member": "La"}, {"member": "Hf"}, {"member": "W"}, {"member": "Os"}, {"member": "Ir"}, {"member": "Bi"}]}, {"quantity": "the activation energy with equilibrium vacancies, in eV", "methods_and_checks": ["The other methods are single points. In metals, solutes' activation energies by vacancies were on average 6% off the measured ones, and their differences 74%. That misses our mark for the differences."], "members": [{"member": "Li"}, {"member": "Be"}, {"member": "Na"}, {"member": "Al"}, {"member": "Si"}, {"member": "K"}, {"member": "Ca"}, {"member": "Sc"}, {"member": "Ti"}, {"member": "Fe"}, {"member": "Co"}, {"member": "Ni (the host's own)"}, {"member": "Cu"}, {"member": "Y"}, {"member": "Mo"}, {"member": "Ru"}, {"member": "Rh"}, {"member": "Ag"}, {"member": "Cd"}, {"member": "Sb"}, {"member": "La"}, {"member": "Hf"}, {"member": "W"}, {"member": "Os"}, {"member": "Ir"}, {"member": "Bi"}]}, {"quantity": "the binding energy of the lowest pair of the guest and a vacancy, positive where they attract, in eV", "methods_and_checks": ["The other methods are single points. In metals, solutes' activation energies by vacancies were on average 6% off the measured ones, and their differences 74%. That misses our mark for the differences."], "members": [{"member": "Li"}, {"member": "Be"}, {"member": "Na"}, {"member": "Al"}, {"member": "Si"}, {"member": "K"}, {"member": "Ca"}, {"member": "Sc"}, {"member": "Ti"}, {"member": "Fe"}, {"member": "Co"}, {"member": "Cu"}, {"member": "Y"}, {"member": "Mo"}, {"member": "Ru"}, {"member": "Rh"}, {"member": "Ag"}, {"member": "Cd"}, {"member": "Sb"}, {"member": "La"}, {"member": "Hf"}, {"member": "W"}, {"member": "Os"}, {"member": "Ir"}, {"member": "Bi"}]}]}